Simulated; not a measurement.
{"formula": "TiO2", "space_group": "I4_1/amd", "property": "dielectric response", "method": {"name": "r²SCAN perturbation theory, at 0 K", "program": "dft", "known_error": "In our tests against measurements, in r²SCAN, electronic permittivities over 5, in transition metals' compounds, were typically 16% too high (12 crystals), and static ones over 40 were from 6 to 130% too high, the largest worst (8, mostly measured at room temperature)."}, "notes": ["The indices and the reflectance, at normal incidence, hold well below the gap and above the vibrations, and the polarisability is by Clausius and Mossotti's relation. A single permittivity is a mean over directions, and the single index and the reflectance follow from the mean electronic permittivity. The principal indices are listed lowest first, and the birefringence is their spread.", "Tensors have x along a and y in the plane of a and b, and a Born tensor is that of the atom at its site's listed position, with a row for each direction of the field.", "The listed frequencies are harmonic, at Γ and transverse, with each degenerate set given once. Stability away from Γ wasn't calculated.", "The remaining notes are on the crystal's structure and ground state.", "The gap in r²SCAN is typically 20 to 30% too narrow, by our tests."], "values": {"static_permittivity": 47.0, "electronic_permittivity": 6.01, "ionic_permittivity": 41.0, "refractive_index": 2.45, "principal_refractive_indices": [2.392, 2.482, 2.482], "birefringence": 0.09, "reflectance_below_the_gap": 0.177, "electronic_polarisability_Å3_per_formula_unit": 5.11, "static_permittivity_tensor": [[57.0, 0, 0], [0, 57.0, 0], [0, 0, 27.0]], "electronic_permittivity_tensor": [[6.16, 0, 0], [0, 6.16, 0], [0, 0, 5.72]], "born_charges_e": [{"site": "Ti", "mean": 6.17, "tensor": [[6.43, 0, 0], [0, 6.43, 0], [0, 0, 5.65]]}, {"site": "O", "mean": -3.08, "tensor": [[-1.12, 0, 0], [0, -5.3, 0], [0, 0, -2.83]]}], "infrared_active_frequencies_cm-1": [238, 336, 424], "permittivity_that_each_adds": [28.4, 7.08, 5.45], "other_optical_frequencies_cm-1": [137, 184, 384, 505, 522, 547, 631], "highest_polar_longitudinal_frequency_cm-1": 860}, "measured": ["The measured highest Raman-active phonon that isn't an LO mode is 639 cm⁻¹, by Raman spectroscopy, on a powder (Li et al., Nature Communications, 2023).", "The measured static permittivity is 22.7, along c (quoted by Arrigoni and Madsen, arXiv:1912.07260, 2019).", "The measured static permittivity is 45.1, in the basal plane (quoted by Arrigoni and Madsen, arXiv:1912.07260, 2019).", "The measured electronic permittivity is 5.41, along c (quoted by Arrigoni and Madsen, arXiv:1912.07260, 2019).", "The measured electronic permittivity is 5.82, in the basal plane (quoted by Arrigoni and Madsen, arXiv:1912.07260, 2019).", "The measured refractive index is 2.49, for visible light polarised along c (quoted by Fleischer et al., U.S. Geological Survey Bulletin 1627, 1984).", "The measured refractive index is 2.56, for visible light polarised in the basal plane (quoted by Fleischer et al., U.S. Geological Survey Bulletin 1627, 1984).", "A measured frequency includes anharmonicity, which a harmonic one leaves out, and a mode that the measurement doesn't see can lie higher.", "A static permittivity can change greatly with temperature where a phonon is soft.", "An index that is measured with visible or near-infrared light lies above its long-wavelength limit, and the more so the nearer the light is to the gap.", "Measured: electronic permittivity 6.25 (anatase, at 600 nm).", "Measured: electronic permittivity 6.25 (anatase, single crystal, from square of refractive index).", "Measured: highest zone-centre phonon 639 cm⁻¹ (anatase, powder, Raman).", "Measured: refractive index 2.5 (anatase).", "Measured: refractive index 2.5 (anatase, visible light, approximate average value).", "Measured: refractive index 2.6 (anatase, at 589 nm, single value).", "Measured: size of the birefringence 0.073 (anatase, at 589 nm, uniaxial negative).", "Measured: size of the birefringence 0.073 (anatase, at 589 nm).", "Measured: size of the birefringence 0.07 (anatase, single crystal, at 589 nm).", "Measured: static permittivity 31 (anatase).", "Measured: static permittivity 31 (anatase, average over directions)."], "structure": {"origin_choice": 2, "cell": {"a": 3.778, "c": 9.584}, "sites": [["Ti", "4a", 0, 0.75, 0.125], ["O", "8e", 0, 0.25, 0.0823]], "relaxed_in": "r²SCAN", "starting_structure": "a measured one from the Crystallography Open Database"}, "ground_state": {"method": "r²SCAN", "program": "dft", "energy_above_hull_meV_per_atom": 0, "magnetic_order": "none"}, "notes_on_the_results": {"notes": ["Of the 41.0 that the ions add to the mean permittivity, 28.4 comes from the vibration at 238 cm⁻¹ (kinetic energy 61% O and 39% Ti), 7.08 from that at 336 cm⁻¹ (60% O and 40% Ti) and 5.45 from that at 424 cm⁻¹ (98% O). The polar vibrations' mean frequency, weighted by what each adds and taken over inverse squares, is 262 cm⁻¹.", "The lowest optical vibration's kinetic energy is 100% Ti, and the highest one's 100% O.", "The structure's symmetry forbids piezoelectricity."]}, "run_times": {"this_property": ["r²SCAN DFPT Γ-point phonons, permittivity and Born charges with their ground state (6 atoms, 200 k-points, 480-point k-mesh for the field's response in a reduced basis): 2.4 min on 4 vCPUs (AMD EPYC)."]}}